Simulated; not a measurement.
{"formula": "Gd2CoSn4", "space_group": "Amm2", "property": "relaxed structure and formation energy", "method": {"name": "r²SCAN", "program": "dft", "known_error": "On magnetic metals in our tests, it missed measured formation enthalpies by 0.08 eV per atom and volumes by 2% on average. Its competing phases and elements may have used any of our builds. Put on one zero, their energies agreed within 0.13 meV per atom in nine of ten, but about one magnetic run in fifty ended in another state."}, "notes": ["A learned potential took the relaxation's first steps, and DFT finished it. No distortion of lower symmetry was looked for, except any that an order of spins or orbitals brings, so the crystal may be unstable against one.", "The values with spin–orbit coupling rest on a further run, with no atom moved and the spins started along c. All the others leave it out.", "The hull is built from a list of measured and predicted phases of these elements, in the same method. Most of those were relaxed by a learned potential and then loosely by DFT, which in a few left the potential's cell as it was.", "In our tests the cohesive energies of 22 transition metals missed by 0.4 eV per atom on average, and a compound carries its elements' errors in proportion.", "The states at the Fermi level are averaged over about 0.1 eV.", "A label such as Gd1 counts that element's sites, in the structure's order.", "Our list of phases has no other structure of this formula, so none was compared.", "r²SCAN puts the magnetic metals Cr, Fe and Co too low in energy beside many of their compounds, so one that has been made can seem unstable, most of all where that element is among its competing phases. In our tests, the formation energies of CoSb, Co₂P, Zr₂Co, HfCo₂, FeGe, FeSi and Cr₃Si lay about 0.1 to 0.2 eV per atom above measured ones, but those of Pt's alloys with Cr or Fe (CrPt₃, FePt, FePt₃ and Fe₃Pt) lay about as far below. r²SCAN puts grey tin, the reference for Sn, about 0.1 eV per atom too far below white tin, the metal (against the real difference in Mehl et al., arXiv:2010.07168). So a metal's formation energy can be about 0.1 eV too high for each Sn atom, as our fit to measured intermetallics also finds, with a wide scatter. That changes its energy above the hull only where elemental Sn is a competing phase.", "r²SCAN can give a metal moments that are too large, or that the real one lacks, and can choose the wrong order."], "caution": "Some of these results are doubtful; see the notes after them.", "values": {"formation_energy_eV_per_atom": -0.494, "energy_above_hull_meV_per_atom": 35, "cohesive_energy_eV_per_atom": 4.18, "band_gap_eV": 0.0, "states_at_fermi_level_per_eV_per_atom": 0.45, "unenhanced_sommerfeld_coefficient_mJ_per_K2_per_mol_of_atoms": 1.07, "density_g_per_cm3": 8.34, "volume_Å3_per_atom": 24.14, "magnetic_order": "antiferromagnetic", "kind_of_order_is_decided_in_this_method": false, "net_moment_μB_per_formula_unit": 0.0, "formation_energy_with_spin_orbit_eV_per_atom": -0.496, "band_gap_with_spin_orbit_eV": 0.0, "states_at_fermi_level_with_spin_orbit_per_eV_per_atom": 0.46, "dimensions_of_bonding": 3, "is_polar": true, "nearest_neighbours_Å": {"Co–Sn": 2.46, "Sn–Sn": 2.94, "Gd–Sn": 3.22}, "neighbours": {"Gd1": "10 Sn at 3.22 to 3.41 Å", "Gd2": "10 Sn at 3.30 to 3.66 Å and 4 Co at 3.48 Å", "Co": "5 Sn (1 at 2.46, 2 at 2.49 and 2 at 2.51 Å) and 5 Gd at 3.48 Å", "Sn1 and Sn4": "2 Co at 2.49 to 2.51 Å (126 to 127° apart), 4 Sn at 3.15 Å and 4 Gd at 3.23 to 3.44 Å", "Sn2": "1 Co at 2.46 Å, 2 Sn at 2.94 Å and 6 Gd (4 at 3.30 and 2 at 3.41 Å)", "Sn3": "2 Sn at 2.94 Å and 6 Gd (4 at 3.22 and 2 at 3.66 Å)"}, "lowest_mixture_of_other_formulas": [{"formula": "Gd3CoSn6", "space_group": "Cmcm", "share_of_atoms": 0.952, "formation_energy_eV_per_atom": -0.556, "structure_is_by_analogy": true}, {"formula": "Co", "share_of_atoms": 0.048}], "energy_above_that_mixture_meV_per_atom": 35}, "structure": {"cell": {"a": 4.45, "b": 4.459, "c": 17.035}, "sites": [["Gd", "2a", 0, 0, 0], ["Gd", "2b", 0.5, 0, 0.209], ["Co", "2a", 0, 0, 0.7959], ["Sn", "2a", 0, 0, 0.363], ["Sn", "2a", 0, 0, 0.6516], ["Sn", "2b", 0.5, 0, 0.5389], ["Sn", "2b", 0.5, 0, 0.8616]], "relaxed_in": "r²SCAN", "before_relaxation": {"source": "a calculated one, made by putting other elements into a structure from the Materials Project or the Crystallography Open Database and relaxing it with the learned potential PET-OMat", "space_group": "Amm2", "cell": {"a": 4.49, "b": 4.503, "c": 16.985}, "sites": [["Gd", "2a", 0, 0, 0], ["Gd", "2b", 0.5, 0, 0.2055], ["Co", "2a", 0, 0, 0.7956], ["Sn", "2a", 0, 0, 0.3626], ["Sn", "2a", 0, 0, 0.6497], ["Sn", "2b", 0.5, 0, 0.533], ["Sn", "2b", 0.5, 0, 0.8606]]}}, "notes_on_the_results": {"notes": ["The formation energy is relative to ferromagnetic hcp Gd, ferromagnetic fcc Co (lower in r²SCAN than its usual form) and grey Sn.", "The relaxed crystal is itself among the listed phases, one built by analogy with a form of Nd₂CoSn₄.", "The magnetic order is undecided, since the lowest states are too close to rank with confidence.", "In its magnetic order, a distortion shifts atoms by up to 0.02 Å, which is averaged out in the structure that is given."]}, "run_times": {"relaxation_and_ground_state": ["r²SCAN single point, 11 runs (7 atoms, spin-polarised): from 28 s (224 k-points, light settings) to 84 s (576 k-points) on 4 vCPUs, summing to 8.0 min.", "r²SCAN single point, 14 runs (spin-polarised): from 22 s (14 atoms, 112 k-points, light settings) to 91 s (14 atoms, 144 k-points, light settings) on 16 vCPUs, summing to 9.5 min.", "r²SCAN relaxation (7 atoms, 280 k-points, spin-polarised, 6 steps): 5.4 min on 4 vCPUs (AMD EPYC 7571).", "r²SCAN relaxation, 2 runs (spin-polarised, 5 steps): 59 s (7 atoms, 576 k-points) and 2.1 min (14 atoms, 288 k-points) on 16 vCPUs (Intel Xeon).", "r²SCAN single point with band energies (14 atoms, 288 k-points, bands at 211 k-points, spin-polarised): 7 s on one H100 GPU.", "r²SCAN single point with density of states (14 atoms, 70 k-points, 560-point k-mesh for the density of states, spin-polarised): 51 s on 16 vCPUs (AMD EPYC).", "r²SCAN+SOC single point with density of states (14 atoms, 70 k-points, 560-point k-mesh for the density of states): 2.5 min on 16 vCPUs (AMD EPYC).", "Together these used 5.1 vCPU-hours and 7 s of an H100."]}}